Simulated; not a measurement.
{"formula": "Ba2SrWO6", "space_group": "R-3", "property": "Seebeck coefficient against doping and temperature", "of": {"carriers": "electrons"}, "method": {"name": "Boltzmann equation at a constant relaxation time, on HSE06's bands with spin–orbit coupling, as our own script fitted them to its levels and r²SCAN's", "program": "The DFT code and BoltzTraP2 26.3.1"}, "notes": ["BoltzTraP2 interpolated the bands from 320 k-points that symmetry leaves distinct, and misses further points near the edges by about 1 meV.", "Each mass is that of one parabolic band with as many electrons and the same conductivity or Seebeck coefficient.", "The values without an axis are for grains of all orientations side by side.", "While one sign of carrier conducts, the coefficient depends on how the relaxation time changes with energy, and not on its length. The second set of values has scattering in proportion to the density of states, which in doped crystals missed measurements by more, nearly always falling short, and sometimes had the wrong sign.", "The highest power factor is sought among the dopings of 10¹⁷ to 10²¹ per cm³ that give the coefficient the carriers' own sign, and leave the Fermi level within 0.5 eV of the gap.", "Doping only moves the Fermi level in the static crystal's bands, which is crude at 10²¹ per cm³. Phonon drag and polarons are left out, and whether the crystal can be so doped or so heated isn't calculated.", "The remaining notes are on the crystal's structure and ground state.", "In a wide-gap oxide of Ti, V, Nb, Ta, Mo or W, the gap in r²SCAN is typically 0 to 15% below the measured edge of absorption, by our tests."], "caution": "Some of these results are doubtful; see the notes after them.", "structure": {"cell": {"a": 6.125, "c": 14.634}, "sites": [["Ba", "6c", 0, 0, 0.2525], ["Sr", "3a", 0, 0, 0], ["W", "3b", 0, 0, 0.5], ["O", "18f", 0.0444, 0.4612, 0.2426]], "relaxed_in": "r²SCAN", "starting_structure": "a calculated one from the Materials Project"}, "values": {"net_doping_per_cm3": [1e+18, 1e+19, 1e+20, 1e+21], "seebeck_coefficient_microvolt_per_K": {"300 K": [-585, -388, -199, -62], "600 K": [-677, -479, -284, -114], "900 K": [-728, -530, -333, -148]}, "seebeck_coefficient_with_scattering_by_density_of_states_microvolt_per_K": {"300 K": [-531, -335, -152, -29], "600 K": [-620, -422, -228, -61], "900 K": [-668, -470, -274, -91]}, "seebeck_coefficient_by_axis_microvolt_per_K": {"a": {"300 K": [-585, -388, -199, -62], "600 K": [-677, -479, -284, -114], "900 K": [-727, -529, -332, -147]}, "c": {"300 K": [-585, -388, -199, -63], "600 K": [-678, -480, -285, -115], "900 K": [-730, -531, -334, -150]}}, "conductivity_over_relaxation_time_1e18_per_ohm_m_s": {"300 K": [0.032, 0.32, 3.2, 28], "600 K": [0.029, 0.29, 2.9, 26], "900 K": [0.026, 0.26, 2.5, 22]}, "conductivity_over_relaxation_time_by_axis_1e18_per_ohm_m_s": {"a": {"300 K": [0.032, 0.32, 3.1, 27], "600 K": [0.029, 0.29, 2.9, 25], "900 K": [0.025, 0.25, 2.5, 22]}, "c": {"300 K": [0.033, 0.33, 3.2, 29], "600 K": [0.03, 0.3, 3.0, 27], "900 K": [0.027, 0.27, 2.6, 23]}}, "fermi_level_above_the_conduction_band_bottom_eV": {"300 K": [-0.11, -0.05, 0.02, 0.16], "600 K": [-0.28, -0.16, -0.03, 0.14], "900 K": [-0.47, -0.29, -0.11, 0.11]}, "conductivity_mass_in_electron_masses": {"300 K": [0.88, 0.88, 0.89, 1.0], "600 K": [0.96, 0.96, 0.97, 1.1], "900 K": [1.1, 1.1, 1.1, 1.3]}, "seebeck_mass_in_electron_masses": {"300 K": [2.0, 2.0, 2.0, 2.1], "600 K": [2.1, 2.1, 2.1, 2.1], "900 K": [2.1, 2.1, 2.0, 2.0]}, "highest_power_factor_over_relaxation_time_1e10_W_per_m_K2_s": {"300 K": 14, "600 K": 35, "900 K": 50}, "doping_at_that_power_factor_per_cm3": {"300 K": 2e+20, "600 K": 6e+20, "900 K": 8e+20}, "seebeck_coefficient_at_that_power_factor_microvolt_per_K": {"300 K": -138, "600 K": -146, "900 K": -168}, "gap_of_these_bands_eV": 4.44}, "ground_state": {"method": "r²SCAN", "program": "dft", "energy_above_hull_meV_per_atom": 0, "magnetic_order": "none"}, "notes_on_the_results": {"notes": ["The bands are r²SCAN's, corrected by a fit to HSE06's own levels at 53 k-points. Near the edges the fit misses a point that is left out of it by about 2 meV, on average.", "The bands have a gap of 4.44 eV, against a gap of 3.44 eV in r²SCAN with spin–orbit coupling.", "Within 0.3 eV of their bottom, the conduction bands have minima at the zone-boundary point k = (0, 0.5, 1) (3 valleys). Here k is in the reciprocal axes of the conventional cell. Valleys with a barrier of under 15 meV between them count as one."], "on_the_method": {"known_error": "In our only tests with gaps over 1 eV in r²SCAN, on three oxides and TiCoSb, whose gaps reach 2.2 eV, it fell short of all 14 measured coefficients, typically by a third."}}, "run_times": {"this_property": ["r²SCAN+SOC single point with band energies, 6 runs (10 atoms, 4×4×4 k-mesh): from 8 s (bands at 6 k-points) to 22 s (bands at 112 k-points) on 16 vCPUs (AMD EPYC), summing to 86 s.", "Gaussian-process model of a hybrid's correction to the bands, 3 runs: 2 to 3 s each on 4 vCPUs (AMD EPYC), summing to 8 s.", "HSE06+SOC single point with band energies, 2 runs (10 atoms, 3×3×3 k-mesh, light settings): 76 s (bands at 20 k-points) and 2.5 min (bands at 27 k-points) on 16 vCPUs (AMD EPYC).", "BoltzTraP2, band interpolation and Boltzmann transport (10 atoms, 12 bands, 320 irreducible k-points): 7 s on 4 vCPUs (AMD EPYC).", "BoltzTraP2, band interpolation and search for valleys (10 atoms, 12 bands, 320 irreducible k-points): 4 s on 4 vCPUs (AMD EPYC).", "Together these used 84 vCPU-minutes."]}}